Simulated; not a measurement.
{"formula": "Cd2SnGeP4", "space_group": "I-4", "property": "vacancy", "of": {"defect": "Ge vacancy", "ends_as": "P on Ge's site beside a vacancy of P", "charge": 0}, "method": {"name": "r²SCAN supercell, relaxed in a fixed cell", "program": "dft", "known_error": "In 25 pure metals the vacancy's energy was 0.3 eV from the measured one on average and up to 1.1 eV off, and five vacancies other than O's in compounds with a gap were 0.2 to 1.1 eV too low; no alloy or metallic compound was checked, and of magnetic compounds only two oxides, whose O vacancies were 0.3 and 0.9 eV too high."}, "notes": ["It is in a supercell of 64 atoms that repeats every 11.7 Å.", "In the compound the chemical potential of Ge is at most its element's, and wherever it is lower, the vacancy costs less by as much.", "Only the neutral defect was calculated, though in a crystal with a gap a charged one may cost less.", "The values leave out spin–orbit coupling."], "caution": "Some of these results are doubtful; see the notes after them.", "values": {"formation_energy_with_its_atom_put_in_its_element_eV": 1.63, "element_as": "Ge (space group Fd-3m)", "change_of_net_moment_muB": 0.0}, "structure": {"cell": {"a": 5.845, "c": 11.227}, "sites": [["Cd", "2a", 0, 0, 0], ["Cd", "2c", 0, 0.5, 0.25], ["Sn", "2b", 0, 0, 0.5], ["Ge", "2d", 0, 0.5, 0.75], ["P", "8g", 0.2293, 0.2649, 0.6309]], "relaxed_in": "r²SCAN", "starting_structure": "a calculated one from the Open Quantum Materials Database"}, "ground_state": {"method": "r²SCAN", "program": "dft", "energy_above_hull_meV_per_atom": 4, "magnetic_order": "none"}, "notes_on_the_results": {"notes": ["With no atom moved, it would take 5.03 eV in a run without spin, and perhaps far less with spin.", "Relaxing moves the nearest atoms: 4 P by 0.03 to 2.24 Å inwards. One P atom moves into the empty site and leaves its own, so the defect is an antisite beside a vacancy of P. The distances that shorten by 0.4 Å or more, to under 3.6 Å, are 3 P–P from 3.82 to 2.24 Å.", "The crystal's gap in r²SCAN is 1.01 eV, and the vacancy leaves no level deep in it, and no free electrons or holes.", "A learned potential (PET-OMat) gave DFT its first guess. It also pushed the atoms around this vacancy to look for other minima, and the lowest that it reached in that way led DFT to the form that counts. Such a search can miss a still lower one. Five further starting structures for DFT had a new bond or two between the vacancy's anions, or one anion moved into the empty site. Those gave no clearly lower form. Also relaxed: the same site from the undistorted crystal, 1.85 eV higher (its largest move is P's 0.79 Å and its shortest new contact is P–P at 2.26 Å); the same site from a starting structure with bonded anions, 3.37 eV higher (its largest move is P's 0.75 Å and its shortest new contact is P–P at 2.43 Å).", "The remaining notes are on the crystal's structure and ground state.", "At its size, the gap in r²SCAN is typically 20 to 40% too narrow, by our tests, and can be under half the real one."]}, "run_times": {"this_property": ["The learned potential PET-OMat, relaxations of a supercell with a vacancy (63 atoms, 1 defect position): 35 s on 16 vCPUs (Intel Xeon).", "r²SCAN relaxation in a fixed cell, 8 runs (9 k-points): from 34 s (63 atoms, 6 steps) to 2.3 min (63 atoms, 18 steps) on 16 vCPUs (AMD EPYC), summing to 9.5 min.", "r²SCAN single point, 16 runs (63 atoms): from 18 s (9 k-points) to 72 s (9 k-points, spin-polarised) on 16 vCPUs (AMD EPYC), summing to 13 min.", "r²SCAN single point, 2 runs (8 atoms): 9 s (72 k-points) and 10 s (128 k-points) on 4 vCPUs.", "Together these used 6.1 vCPU-hours.", "Its runs, timed or not, include those on the perfect crystal, but not any shared ones behind its element's energy."]}}